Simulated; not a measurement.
{"formula": "In2Te2S", "space_group": "Imm2", "property": "second-order optical susceptibility", "method": {"name": "r²SCAN perturbation theory to third order, for the electrons at low frequency with the ions held, on the structure from r²SCAN+rVV10", "program": "The DFT code, with our own scripts for the figures over directions", "known_error": "In our tests on CdTe, ZnGeP₂, GaAs and ZnO, whose gaps in r²SCAN are under 1.5 eV, the largest entries were 1.2, 1.2, 1.35 and 3.2 times those measured with infrared light (ZnO's by Zu et al., arXiv:2304.14532), and a smaller entry was far rougher."}, "notes": ["The response has local fields but no excitons, and keeps r²SCAN's own gap, which is about 1.5 eV on its k-mesh, though a mesh can miss the band edges.", "d is half of χ⁽²⁾, in Voigt's notation with x, y and z along a, b and c. Symmetry, and Kleinman's at low frequency, gives the entries that aren't listed, and all change sign in the inverted crystal.", "A powder's d is Kurtz and Perry's root mean square over orientations, which ignores phase matching. The largest d is a size, without its sign.", "The values leave out spin–orbit coupling.", "The remaining notes are on the crystal's structure and ground state.", "The gap in r²SCAN+rVV10 is typically 20 to 30% too narrow, by our tests.", "With spin–orbit coupling a gap in r²SCAN+rVV10 is usually too narrow, so it needn't be nearer the real one than the gap without."], "values": {"powder_d_pm_per_V": 56.5, "largest_d_with_pump_and_harmonic_polarised_alike_pm_per_V": 89.9, "light_polarised_for_that_d": "at θ = 52° from z and φ = 0° from x", "d_pm_per_V": {"d31": -72.8, "d32": 55.1, "d33": -27.5}, "refractive_indices_for_light_polarised": {"along a": 2.821, "along b": 2.88, "along c": 2.665}, "miller_ratio_pm_per_V": 0.181}, "structure": {"cell": {"a": 4.362, "b": 12.73, "c": 5.889}, "sites": [["In", "4d", 0, 0.1507, 0], ["Te", "4d", 0, 0.3532, 0.1906], ["S", "2a", 0, 0, 0.2505]], "relaxed_in": "r²SCAN+rVV10", "starting_structure": "a calculated one, made by putting other elements into a structure from the Materials Project or the Crystallography Open Database and relaxing it with the learned potential PET-OMat"}, "ground_state": {"method": "r²SCAN+rVV10", "program": "dft", "energy_above_hull_meV_per_atom": 45, "magnetic_order": "none"}, "notes_on_the_results": {"notes": ["Miller's ratio is the powder's d over the cube of the mean linear susceptibility. The run bounds its own numerical error at 0.07 pm/V in an entry of d."]}, "run_times": {"this_property": ["r²SCAN DFPT Raman tensors and χ⁽²⁾ with their ground state (5 atoms, 72 k-points, 576-point k-mesh for the density and further k-points of its own for the field's response): 4.0 min on 16 vCPUs (AMD EPYC)."]}}